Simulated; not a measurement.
{"formula": "CuFeI2Br2", "space_group": "P1", "property": "Bader charges", "method": {"name": "r²SCAN+U+rVV10 (U = 2.5 eV on Fe), with Bader's analysis of the density", "program": "our DFT code", "known_error": "In our tests on over 100 crystals, our DFT code's and VASP's mean charges of an element differed by 0.01 e in the median, and by about 0.3 e at most, in perchlorates, where our DFT code's match a calculation with all the electrons."}, "notes": ["A Bader charge is not an oxidation state: in a salt it's usually smaller, and in an alloy it also counts how the atoms share the space.", "Our own script averages the atoms' charges, and gives any maximum of the density on a bond between two like atoms of a non-metal or metalloid to those atoms.", "The values leave out spin–orbit coupling.", "The remaining notes are on the crystal's structure and ground state.", "r²SCAN binds monovalent Cu in halides too weakly against divalent Cu and the metal, by 0.3 to 0.5 eV for each Cu atom in our tests against measurement. So it makes the real CuCl, CuBr and CuI unstable, and halides with less Cu too stable.", "In our tests on five chlorides and bromides, the gap in r²SCAN with a U was up to 1.5 eV too narrow.", "r²SCAN+U+rVV10 can choose the wrong magnetic order, or give one to a crystal that really has none."], "structure": {"cell": {"a": 5.838, "b": 5.832, "c": 6.836, "alpha": 114.19, "beta": 114.25, "gamma": 90.28}, "sites": [["Cu", "1a", 0, 0, 0], ["Fe", "1a", 0.2287, 0.7586, 0.5], ["I", "1a", 0.3775, 0.3873, 0.248], ["I", "1a", 0.6162, 0.1379, 0.7495], ["Br", "1a", 0.1214, 0.6379, 0.7499], ["Br", "1a", 0.8781, 0.8746, 0.2491]], "relaxed_in": "r²SCAN+U+rVV10 (U = 2.5 eV on Fe)", "starting_structure": "a calculated one from the Open Quantum Materials Database"}, "values": {"mean_charges_e": {"Cu": 0.52, "Fe": 1.24, "I": -0.36, "Br": -0.52}, "mean_basin_volumes_Å3": {"Cu": 15.7, "Fe": 13.6, "I": 43.7, "Br": 36.4}}, "ground_state": {"method": "r²SCAN+U+rVV10", "program": "our DFT code", "energy_above_hull_meV_per_atom": 108, "magnetic_order": "antiferromagnetic"}, "run_times": {"this_property": ["Our DFT code, r²SCAN+U+rVV10 single point with Bader charges (12 atoms, 120 k-points, spin-polarised): 1.9 min on 16 vCPUs (Intel Xeon)."]}}